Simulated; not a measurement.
{"film": "amorphous In–Ga–Zn oxide (In:Ga:Zn = 2:3:1)", "defect": "a doubly ionised oxygen vacancy", "series": "Oxygen vacancies in whole cells of amorphous In–Ga–Zn oxides, from film to film", "method": "Plane-wave PAW DFT in our DFT code, at the one k-point (¼, ¼, ¼) and at the film's own fixed lattice. r²SCAN found the structures, with the middle of a smooth cutoff at 330 eV in the searches and then at 540 eV. HSE06, DD-PBE0 and HISS are single points at those structures, at 510 eV. DD-PBE0 has 1/ε∞ = 0.282 of exact exchange, by the film's calculated ε∞, and HISS is a double range-separated hybrid. An even number of electrons was relaxed without spin, and then tested for a lower magnetic state in r²SCAN, but not in the hybrids. \"HSE06, relaxed\" has each structure converged again in HSE06. The search alone was at the k-point (½, ½, ½). A site is named by the metals about its O in the perfect film. A vacancy's site is the O's place that is left over when all O are matched to those by the least movement. The vacancy was relaxed at every O, and again with each near O halfway into it. Further starts came from a learned potential, which relaxed nine hard shakes at every O, and annealed the 16 lowest sites for 16 ps at up to 900 K. The neutral vacancy was relaxed at every O and about the lowest ionised forms, with metals drawn together, but had no anneal of its own, which may raise the level. A neutral form counts only if it keeps its electrons, though one that gives them to the conduction band may lie lower. A minimum or a hop wasn't kept if its atoms that move over 0.5 Å (16 or more, for a neutral form) form a chain across the cell, and so join their own images. A glass can relax for good when it's disturbed. So at low or limiting minima the defect was undone and the film relaxed, and any gain of over 0.05 eV was added back there, and at each minimum that is nearer to that film than to the first. That test can miss a gain, so a low site may still owe some of its depth to one. It can also find a gain that a form hadn't taken, which puts that form too high. A vacancy's O was put back in its own place and in other holes, 24 of them for the lowest sites. A minimum's chain across the cell was counted from the first film. But once the search had ended, up to two refused minima of charge +2 were tested further, if they lay over 0.05 eV under the lowest and had no chain as counted from a film that had relaxed for good. Each was kept if it stayed that low after more tests for a gain, and also after allowing for its change against plain vacancies in a cell four times as large. A gain that those tests found was also added back at any kept minimum that is nearer to its film than to every earlier one. The table's energies are r²SCAN single points at 540 eV on the search's structures. An O's lowest minimum may also be one that the search for hops came upon, and the low sites were searched hardest. The cell's lowest were relaxed again at 540 eV. A linear fit of ours, of the hybrids' energies to interatomic distances, then picked any further minima of charge +2 that a hybrid might put under the lowest, and up to three of those were converged too. One was passed over if it lay in another relaxed film, or if its own or a neighbour's undoing showed a gain in r²SCAN, or by that fit one of over half its depth in a hybrid. No value is the fit's. A formation energy has the Fermi level at the same method's conduction edge, with the atoms at rest, counts O from ½O₂ and H from ½H₂, and has Kumagai and Oba's correction for a charge's images, as the mean over the cell's converged structures at that charge. The level is the Fermi level at which the lowest forms that were found at the two charges tie, wherever they lie in the cell. It's counted from that edge, so one in the gap is negative. Lengths, charges and harmonic wavenumbers are r²SCAN's. In, Ga and Zn count as bonded to O within 2.65, 2.35 and 2.5 Å, and to H within 2.45, 2.2 and 2.25. A bond to O is broken or made if it passes that by 0.15 Å on both sides.", "film's_making": "The film is modelled by 8 cubic, periodic and stoichiometric cells of 174 atoms, with no surface and no hydrogen of their own. A learned potential cooled each from a melt, at 10 K/ps from 1,900 to 700 K, at no pressure. r²SCAN relaxed the cells to zero pressure, though a cube keeps a shear stress of about 1 GPa, and aged them: it put a vacancy (neutral, and +2) or a proton at each O, or a hydride beside each metal atom, relaxed, undid that and relaxed again, and kept any form that was over 0.04 eV lower with no O–O or metal–metal bond. A wider search can still find lower ones. A sputtered or ALD film isn't made so, and its structure may differ.", "known_errors": "In six cells of different compositions, r²SCAN's search for the ionised vacancy went on with more starts at every O, about 65% more hops and a longer anneal at 1,000 K, which lowered the lowest site in two, by 0.05 and 0.15 eV (2 and 10% of the long-range barrier). None of those cells was of lowered density. A minimum that is nearer to several relaxed films than to the first takes the greatest of their gains, which may be too much. At the search's own sites every method takes r²SCAN's gain, which the lowest has in about a third of the cells. Some of a site's depth in a hybrid may be a gain of the film's that r²SCAN lacks. The remaining tests were of defects at single sites in such films. Forms in five compositions were relaxed again in cells eight times as large, in r²SCAN at the lower cutoff and with no new search. Some bare vacancies then gave their electrons to the band, and fell by 0.4 to 1.5 eV (30% of r²SCAN's gap or more), so the small cell can hold forms that a film wouldn't. They were all three neutral ones whose filled level lay within 0.3 eV of the conduction edge, three of 13 from there to 0.7, and seven of nine at +1 within 0.6, but none of 13 deeper forms. With electrons kept at the defect, 39 levels moved by 0.05 eV (root mean square; 4% of that gap), and 81 formation energies by 0.06, but 20 others, in which more than five atoms move over 0.5 Å, by 0.18 (15%). At the same structures, 16 r²SCAN levels differed in VASP by 0.04 eV, and 40 formation energies by 0.07 (root mean squares; 3 and 5% of the gap). From each method's conduction edge, 29 levels lay on average 0.57 eV higher in r²SCAN than in the RPA with G₀W₀'s edge, and 0.40 higher in HSE06 (19 and 14% of G₀W₀'s gap). DD-PBE0's and HISS's differed from the RPA's by 2 and 5% of it (root mean squares), though their gaps are 17% wider.", "lab_check": "We found no measured thermodynamic level or formation energy of this defect in an amorphous film, so those and their trends with composition are unchecked. In crystalline ZnO, each method makes the vacancy deep, with no stable +1 charge, as is observed. Its filled level's depth there was 32% (1.0 eV) less than its absorption peak's energy in HSE06, which misses our bar of 0.8 eV, and 9 to 11% less in DD-PBE0 and HISS. With no bar set, 53 neutral vacancies' filled levels in amorphous InGaZnO₄ were compared with the mean optical depths of states in two sorts of transistor, which were put down to vacancies only by comparison with DFT. On average HSE06's were 17 and 31% too shallow, DD-PBE0's 36 and 13% too deep, and HISS's within 15%. HSE06's gap of amorphous InGaZnO₄ is 21% under measured ones, and DD-PBE0's and HISS's are 8 to 9% over.", "cell": {"name": "cell 4", "atoms": "In24 Ga36 Zn12 O102", "side_Å": 13.04, "film's_density_g/cm³": 5.81, "defects_per_cm³": "5e+20"}, "table_in_r²SCAN": {"columns": "the O that was taken out and its metals; after a plain relaxation, the O whose place is vacant, the furthest move of an atom in Å and the energy; and the energy of the lowest minimum that was found with the first O's place vacant. Energies are in eV, over the table's lowest.", "rows": ["72 InGaZn 72 1.4 2.09 2.09", "73 InGaZn 73 0.9 0.58 0.52", "74 InGa2 147 2.5 0.44 1.22", "75 In2Zn 75 0.8 2.09 2.09", "76 InGa2 76 1.5 2.03 2.03", "77 In2GaZn 77 0.6 1.22 0.69", "78 Ga3 78 0.4 0.70 0.38", "79 Ga3 130 1.6 1.00 0.91", "80 In2Ga 80 0.9 1.27 1.27", "81 In3 81 1.0 1.30 1.30", "82 Ga2Zn 82 1.2 2.42 2.42", "83 Ga2Zn2 83 0.7 2.10 1.86", "84 InGa2 84 0.9 1.65 1.65", "85 In2Ga2 85 0.7 2.35 2.13", "86 InGaZn2 86 0.8 1.55 1.41", "87 In3Ga 87 0.6 1.81 1.81", "88 InGa2 88 1.2 2.04 2.04", "89 InGa2 89 1.0 0.80 0.46", "90 In2GaZn 139 1.4 1.92 1.51", "91 InGa2Zn 91 1.3 1.98 1.96", "92 In3Zn 92 1.1 1.35 1.32", "93 In2Ga2 93 1.3 1.56 1.43", "94 InGaZn 94 1.1 1.85 1.85", "95 Ga2Zn 95 0.6 1.44 1.18", "96 Ga2Zn 96 1.1 1.29 1.29", "97 In3Ga 97 0.5 0.62 0.40", "98 Ga3 98 0.9 3.87 3.80", "99 InGa2 100 1.8 2.20 2.21", "100 In2Ga 100 1.0 1.20 1.20", "101 InGa2 101 1.0 1.57 1.57", "102 In2Ga 102 0.6 3.09 2.01", "103 InGa2 103 1.1 0.60 0.60", "104 InGaZn 104 1.5 2.80 2.76", "105 In2GaZn 105 1.1 1.73 1.64", "106 Ga2Zn 106 0.9 2.67 2.33", "108 Ga2 108 1.3 0.88 0.62", "109 In2Ga 109 1.4 1.92 1.88", "110 Ga3 110 1.0 1.42 1.42", "111 Ga2Zn 111 1.5 1.77 1.63", "112 InGaZn 112 1.0 1.80 1.80", "114 InGa2 114 1.0 2.59 2.11", "115 In2Ga 115 0.9 2.22 2.22", "116 In2Ga 116 0.9 1.88 1.86", "117 Ga3 151 2.3 1.79 3.53", "118 InGa2Zn 118 0.9 1.94 1.94", "119 Ga2Zn 119 0.8 1.42 1.31", "120 In3Zn 120 1.0 2.20 2.20", "121 Ga2Zn 121 1.3 2.00 2.00", "122 In2Ga 122 0.9 2.30 2.30", "123 Ga3 123 0.7 1.27 1.09", "124 In2Ga 124 0.8 1.71 0.83", "125 Ga3 125 0.8 2.27 0.66", "126 InGa2 126 0.6 2.02 0.34", "127 InGa2 127 0.8 1.75 1.67", "128 InGaZn2 108 1.6 1.85 1.77", "129 In2Ga 129 1.0 1.70 1.70", "130 Ga3 130 1.2 0.72 0.43", "131 InGa2 131 0.7 2.66 2.62", "132 In2Ga 132 1.3 1.55 1.55", "133 In2GaZn 77 1.9 1.14 none", "134 In2Ga 134 1.3 1.97 1.70", "135 In2Zn 135 1.1 2.61 2.61", "136 InGa2 136 1.3 2.38 1.92", "137 In2Zn2 137 1.4 0.45 0.00", "138 Ga3 138 1.1 1.36 0.97", "139 InGa2Zn 139 1.2 1.90 0.99", "140 GaZn2 140 1.3 2.80 2.01", "141 InGa2Zn 141 1.3 2.40 2.40", "142 Ga3 142 1.0 3.27 3.27", "143 InGa2 143 1.3 2.44 1.91", "144 Ga3 112 3.1 1.80 3.36", "145 In2Ga 145 1.2 0.81 0.58", "146 In2Ga2 112 2.4 1.80 2.96", "147 In2GaZn 147 1.0 0.38 0.21", "148 GaZn2 148 1.0 1.48 1.20", "149 InGa3 149 1.1 1.85 1.85", "150 InGa2 150 1.3 1.75 1.75", "151 InGa2 151 0.8 1.37 1.35", "152 InGa2 152 1.0 1.21 1.11", "153 Ga2Zn 153 0.9 2.50 2.50", "154 InZn2 154 1.2 1.63 1.21", "155 Ga3Zn 97 2.2 0.62 1.23", "156 In2Ga 156 1.3 1.94 1.94", "157 In4 157 0.9 2.10 1.95", "158 In4 158 1.4 1.28 1.24", "159 GaZn2 159 1.2 2.76 2.76", "160 Ga2Zn2 160 1.0 2.30 2.30", "161 In2Ga 73 2.6 0.58 none", "162 In2Ga 162 1.3 1.27 1.27", "163 In2GaZn 163 0.8 1.71 1.71", "164 InGa2 164 1.2 1.32 0.66", "165 InGaZn 165 0.9 2.54 2.31", "166 InGa2 166 0.8 2.04 1.81", "167 GaZn2 167 1.3 1.21 1.10", "168 In2Ga 171 2.0 1.96 2.33", "169 InGa2 77 1.9 1.32 1.22", "170 In3Zn 170 0.9 2.10 2.10", "171 In2Zn 171 0.8 1.96 1.96", "172 In2Ga2 172 1.2 0.91 0.00", "173 InGa2 173 0.6 2.12 2.12"], "after_a_plain_relaxation": {"mean_eV": 1.74, "standard_deviation_eV": 0.66, "mean_by_metals_eV": {"In2GaZn": "1.35 at 6 sites", "In2Ga2": "1.66 at 4 sites", "In2Ga": "1.71 at 16 sites", "InGa2": "1.73 at 21 sites", "Ga3": "1.77 at 11 sites", "In3Zn": "1.88 at 3 sites", "Ga2Zn": "1.94 at 8 sites", "InGaZn": "1.94 at 6 sites", "InGa2Zn": "2.06 at 4 sites", "GaZn2": "2.06 at 4 sites", "In2Zn": "2.22 at 3 sites"}}}, "O_whose_plain_relaxation_failed_or_spanned_the_cell": {"InGa2": 1, "In3Ga": 1}, "cell's_gap_eV": {"r²SCAN": 1.7, "HSE06": 2.83, "DD-PBE0": 3.84, "HISS": 3.78, "HSE06, relaxed": 2.9}, "lowest_at_charge_+2": [{"site": "O 137 (In2Zn2)", "its_metals_in_the_perfect_film_(and_how_many_O_each_has)": "Zn at 1.94 Å (4 O), Zn at 2.05 Å (5 O), In at 2.06 Å (5 O), In at 2.35 Å (5 O)", "film's_change": {"furthest_move": "Zn by 1.68 Å", "move_over_0.5_Å": "3 Zn, 11 O and 2 In", "bonds_broken": "4 In–O, 3 Ga–O and 2 Zn–O", "bonds_made": "6 In–O, 3 Ga–O and 4 Zn–O"}, "atoms_within_3.5_Å_xyz": "O 0.58 -0.19 1.48; In 1.44 -1.10 -0.24; O 0.49 -0.29 -1.89; Zn -1.43 0.04 -1.41; Zn -1.41 -0.03 1.58; O -1.04 1.86 -1.18; O -2.87 0.00 0.37; Zn 0.60 1.62 -2.35; In 0.90 1.93 2.05; O 0.91 -2.86 0.91; O 2.15 2.28 0.48; O -1.46 -1.92 2.16; O -1.04 1.52 2.69; Ga 0.53 -1.75 2.78; O 3.38 -0.45 0.54; O -2.38 -1.49 -2.02", "formation_energy_eV": {"r²SCAN": 1.97, "HSE06": 2.36, "DD-PBE0": 3.29, "HISS": 3.56, "HSE06, relaxed": 2.47}, "notes": ["Here or in a minimum beside it the film itself has relaxed for good, for which 0.14 eV, from the search, was added to every method's energy."]}, {"site": "O 172 (In2Ga2)", "its_metals_in_the_perfect_film_(and_how_many_O_each_has)": "Ga at 1.94 Å (6 O), Ga at 2.00 Å (5 O), In at 2.10 Å (5 O), In at 2.33 Å (5 O)", "film's_change": {"furthest_move": "Zn by 1.74 Å", "move_over_0.5_Å": "2 Zn, 10 O and 2 In", "bonds_broken": "2 In–O, 2 Ga–O and 3 Zn–O", "bonds_made": "5 In–O, 4 Ga–O and 2 Zn–O"}, "atoms_within_3.5_Å_xyz": "O 0.62 -0.96 0.82; O -1.16 0.33 -1.00; Ga -1.24 -1.22 0.36; Ga 2.02 -1.01 -0.34; In 0.40 0.81 2.12; O 1.64 0.05 -1.89; O -1.49 -0.28 2.02; O 0.98 2.27 0.69; In -0.84 2.46 -0.38; In -0.30 -0.62 -2.69; O -0.82 -2.36 -1.51; Zn -3.11 0.52 -0.96; Ga 2.04 1.86 -1.95; O -2.76 2.01 0.27; O 0.41 2.79 -1.96; O 3.38 -0.27 0.64; O -3.15 -1.40 -0.27", "formation_energy_eV": {"r²SCAN": 1.97, "HSE06": 2.41, "DD-PBE0": 3.35, "HISS": 3.64, "HSE06, relaxed": 2.47}, "notes": ["Converging it again in HSE06 moved an atom by 0.5 Å, to the same structure as another site, so the two count once in relaxed HSE06.", "Here or in a minimum beside it the film itself has relaxed for good, for which 0.14 eV, from the search, was added to every method's energy."]}, {"site": "O 147 (In2GaZn)", "its_metals_in_the_perfect_film_(and_how_many_O_each_has)": "Zn at 1.97 Å (5 O), Ga at 1.98 Å (5 O), In at 2.24 Å (5 O), In at 2.41 Å (5 O)", "film's_change": {"furthest_move": "Ga by 1.07 Å", "move_over_0.5_Å": "2 Ga, 4 In and 5 O", "bonds_broken": "4 In–O and 2 Ga–O", "bonds_made": "7 In–O and 1 Ga–O"}, "atoms_within_3.5_Å_xyz": "O 0.28 -0.56 -1.96; In 1.51 -1.50 -0.63; Zn -1.67 1.12 1.08; O -0.27 -2.44 0.55; Ga -0.82 0.97 -2.20; O -0.49 0.77 2.50; O 0.30 2.24 -1.54; O -2.59 -0.52 0.77; O 2.34 -0.96 1.15; In 1.14 -0.35 2.75; O -2.46 1.21 -1.30; Ga -2.02 -2.30 0.93", "formation_energy_eV": {"r²SCAN": 2.18, "HSE06": 2.3, "DD-PBE0": 3.15, "HISS": 3.1, "HSE06, relaxed": 2.43}, "notes": ["The fit picked this site."]}], "lowest_at_charge_0,_from_220_starts": [{"site": "O 137 (In2Zn2)", "trapped_electrons": {"of_the_highest_filled_level": "In with 3 O has 17% (and gains 0.62 e), Zn with 3 O has 13% (and gains 0.30 e), Zn with 3 O has 11% (and gains 0.26 e)", "closest_of_those_metals": "Zn–Zn at 2.62 Å, against 3.15 in the perfect film"}, "film's_change": {"furthest_move": "In by 0.71 Å", "move_over_0.5_Å": "1 In, 3 O and 1 Zn", "bonds_broken": "1 Ga–O", "bonds_made": "3 In–O"}, "atoms_within_3.5_Å_xyz": "Zn -1.17 -0.19 0.88; In 0.80 -1.51 -0.58; Zn -0.99 0.05 -1.71; O -0.92 1.44 1.87; O 1.53 -0.40 2.24; O -1.26 1.93 -1.75; O -1.15 -1.84 2.04; In 1.05 1.78 2.17; O 2.18 2.22 0.49; O 0.09 -0.81 -3.07; O 0.91 -3.04 0.88; O -3.19 -0.28 1.01; O -2.47 -1.36 -1.89", "formation_energy_eV": {"r²SCAN": 2.81, "HSE06": 2.57, "DD-PBE0": 2.61, "HISS": 2.83, "HSE06, relaxed": 2.57}}, {"site": "O 80 (In2Ga)", "trapped_electrons": {"of_the_highest_filled_level": "In with 4 O has 21% (and gains 0.63 e), In with 4 O has 15% (and gains 0.46 e)", "closest_of_those_metals": "In–In at 2.85 Å, against 3.58 in the perfect film"}, "film's_change": {"furthest_move": "In by 0.42 Å", "bonds_broken": "1 In–O"}, "atoms_within_3.5_Å_xyz": "In -0.65 -1.04 -1.13; In 0.58 -0.91 1.44; Ga -1.79 1.30 0.71; O -1.08 0.37 2.16; O -2.28 0.69 -0.96; O 1.57 1.63 -1.24; Ga 1.08 2.70 0.23; O -0.68 2.76 0.73; O 2.60 -1.27 0.58; O -0.68 0.01 -2.97; O 2.38 1.76 1.25; In 3.16 0.54 -0.41; O 0.43 -2.76 -1.91; O 0.38 -3.07 1.51; O -2.57 -2.02 -1.14", "formation_energy_eV": {"r²SCAN": 2.8, "HSE06": 2.52, "DD-PBE0": 2.57, "HISS": 2.84, "HSE06, relaxed": 2.52}}], "level_(+2/0)_from_the_conduction_edge_eV": {"r²SCAN": 0.41, "HSE06": 0.11, "DD-PBE0": -0.29, "HISS": -0.13, "HSE06, relaxed": 0.04}, "methods_agree_on_its_sign": false, "notes": ["In the search, the defect was undone at 42 minima of charge +2, and gains of up to 0.57 eV were added back at 48 of all 561.", "Of the minima that the fit picked, 1 was converged and kept."], "run_times": ["rough r²SCAN relaxations of a search, in our DFT code, 132 runs (173 to 174 atoms): 9 to 70 s each on one H200.", "relaxations with a learned potential, and not DFT, 2 runs (173 atoms): 49 to 97 s each on one shared H100.", "anneals by molecular dynamics, and relaxations with a learned potential, and not DFT, 2 runs (173 atoms): 183 to 196 s each on one shared H100.", "r²SCAN single points at the search's sites, with the search for lower states, in our DFT code, 7 runs (173 atoms): 61 to 113 s each on one H200.", "r²SCAN relaxation and single point, in our DFT code, 8 runs (173 to 174 atoms): 14 to 20 s each on one H200.", "single points in HSE06, DD-PBE0, HISS, with the search for lower states, in our DFT code, 18 runs (173 to 174 atoms): 37 to 60 s each on one H200.", "HSE06 relaxation and single point, in our DFT code, 8 runs (173 to 174 atoms): 21 to 32 s each on one H200.", "single points in r²SCAN, HSE06, DD-PBE0, HISS, with the search for lower states, in our DFT code (174 atoms): 136 s on one H200.", "single points in HSE06, with the search for lower states, in our DFT code (174 atoms): 39 s on one H200.", "the whole cell's rough r²SCAN force constants, by finite differences, in our DFT code, 15 runs (173 atoms): 120 to 175 s each on one H200.", "r²SCAN saddle search and single point, in our DFT code, 10 runs (173 atoms): 13 to 19 s each on one H200.", "HSE06 saddle search and single point, in our DFT code, 10 runs (173 atoms): 26 to 35 s each on one H200.", "the molecule O₂ in each method, in our DFT code (2 atoms): 42 s on one H200.", "r²SCAN saddle search and single point, in our DFT code (173 atoms): 199 s on 8 vCPUs (AMD EPYC).", "single points in HSE06, DD-PBE0, HISS, with the search for lower states, in our DFT code, 8 runs (173 atoms): 41 to 66 s each on one H100.", "HSE06 saddle search and single point, in our DFT code (173 atoms): 69 s on one H100.", "the whole cell's rough r²SCAN force constants, by finite differences, in our DFT code, 8 runs (173 atoms): 139 to 160 s each on one H100.", "r²SCAN relaxation and single point, in our DFT code, 7 runs (173 atoms): 166 to 486 s each on 8 vCPUs (AMD EPYC, Intel Xeon).", "HSE06 relaxation and single point, in our DFT code, 7 runs (173 atoms): 22 to 39 s each on one H100."]}